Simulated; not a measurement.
{"formula": "LiLa2HO3", "space_group": "Immm", "property": "Seebeck coefficient against doping and temperature", "of": {"carriers": "electrons"}, "method": {"name": "Boltzmann equation at a constant relaxation time, on HSE06's bands with spin–orbit coupling, as our own script fitted them to its levels and r²SCAN's", "program": "The DFT code and BoltzTraP2 26.3.1", "known_error": "In our only tests with gaps over 1 eV in r²SCAN, on three oxides and TiCoSb, whose gaps reach 2.2 eV, it fell short of all 14 measured coefficients, typically by a third."}, "notes": ["BoltzTraP2 interpolated the bands from 276 k-points that symmetry leaves distinct, and misses further points near the edges by about 1 meV.", "Each mass is that of one parabolic band with as many electrons and the same conductivity or Seebeck coefficient.", "While one sign of carrier conducts, the coefficient depends on how the relaxation time changes with energy, and not on its length. The second set of values has scattering in proportion to the density of states, which in doped crystals missed measurements by more, nearly always falling short, and sometimes had the wrong sign.", "The highest power factor is sought among the dopings of 10¹⁷ to 10²¹ per cm³ that give the coefficient the carriers' own sign, and leave the Fermi level within 0.5 eV of the gap.", "Doping only moves the Fermi level in the static crystal's bands, which is crude at 10²¹ per cm³. Phonon drag and polarons are left out, and whether the crystal can be so doped or so heated isn't calculated.", "The remaining notes are on the crystal's structure and ground state.", "The gap in r²SCAN is typically 20 to 30% too narrow, by our tests."], "caution": "Some of these results are doubtful; see the notes after them.", "structure": {"cell": {"a": 3.569, "b": 3.77, "c": 12.906}, "sites": [["Li", "2a", 0, 0, 0], ["La", "4i", 0, 0, 0.3636], ["O", "2d", 0.5, 0, 0.5], ["O", "4i", 0, 0, 0.1768], ["H", "2b", 0, 0.5, 0.5]], "relaxed_in": "r²SCAN", "starting_structure": "a calculated one from the Materials Project"}, "values": {"net_doping_per_cm3": [1e+18, 1e+19, 1e+20, 1e+21], "seebeck_coefficient_microvolt_per_K": {"300 K": [-500, -304, -131, -24], "600 K": [-589, -391, -200, -47], "900 K": [-634, -436, -241, -69]}, "seebeck_coefficient_with_scattering_by_density_of_states_microvolt_per_K": {"300 K": [-440, -248, -92, -22], "600 K": [-545, -349, -170, -43], "900 K": [-604, -406, -218, -63]}, "seebeck_coefficient_by_axis_microvolt_per_K": {"a": {"300 K": [-506, -310, -137, -24], "600 K": [-595, -398, -206, -48], "900 K": [-640, -442, -246, -70]}, "b": {"300 K": [-506, -311, -138, -24], "600 K": [-596, -398, -207, -48], "900 K": [-640, -442, -247, -70]}, "c": {"300 K": [-466, -269, -83, 8], "600 K": [-526, -328, -132, 12], "900 K": [-560, -361, -163, 6]}}, "conductivity_over_relaxation_time_1e18_per_ohm_m_s": {"300 K": [0.044, 0.44, 4.2, 34], "600 K": [0.041, 0.41, 3.9, 34], "900 K": [0.039, 0.39, 3.8, 34]}, "conductivity_over_relaxation_time_by_axis_1e18_per_ohm_m_s": {"a": {"300 K": [0.061, 0.61, 6.0, 54], "600 K": [0.059, 0.59, 5.8, 54], "900 K": [0.058, 0.57, 5.7, 53]}, "b": {"300 K": [0.053, 0.53, 5.2, 47], "600 K": [0.051, 0.51, 5.1, 47], "900 K": [0.05, 0.5, 5.0, 47]}, "c": {"300 K": [0.02, 0.19, 1.4, 1.8], "600 K": [0.012, 0.12, 0.95, 1.8], "900 K": [0.0083, 0.082, 0.69, 1.8]}}, "fermi_level_above_the_conduction_band_bottom_eV": {"300 K": [-0.08, -0.02, 0.06, 0.34], "600 K": [-0.23, -0.11, 0.03, 0.34], "900 K": [-0.39, -0.21, -0.01, 0.34]}, "conductivity_mass_in_electron_masses": {"300 K": [0.63, 0.64, 0.67, 0.82], "600 K": [0.69, 0.69, 0.71, 0.82], "900 K": [0.73, 0.73, 0.74, 0.83]}, "seebeck_mass_in_electron_masses": {"300 K": [1.1, 1.1, 1.1, 0.79], "600 K": [1.0, 1.0, 1.0, 0.79], "900 K": [0.99, 0.99, 0.98, 0.79]}, "highest_power_factor_over_relaxation_time_1e10_W_per_m_K2_s": {"300 K": 7.2, "600 K": 17, "900 K": 26}, "doping_at_that_power_factor_per_cm3": {"300 K": 9e+19, "600 K": 2e+20, "900 K": 3e+20}, "seebeck_coefficient_at_that_power_factor_microvolt_per_K": {"300 K": -139, "600 K": -156, "900 K": -164}, "gap_of_these_bands_eV": 3.13}, "ground_state": {"method": "r²SCAN", "program": "dft", "energy_above_hull_meV_per_atom": 0, "magnetic_order": "none"}, "notes_on_the_results": {"notes": ["The bands are r²SCAN's, corrected by a fit to HSE06's own levels at 65 k-points. Near the edges the fit misses a point that is left out of it by about 1 meV, on average.", "The bands have a gap of 3.13 eV, against a gap of 2.37 eV in r²SCAN with spin–orbit coupling. HSE06 places f bands only roughly, so these results would be unreliable if the narrow f bands of La lay near a band edge, which this calculation doesn't tell.", "Within 0.3 eV of their bottom, the conduction bands have minima at a point near k = (0, 0, 0.5) (2 valleys). Here k is in the reciprocal axes of the conventional cell. Valleys with a barrier of under 15 meV between them count as one.", "The values without an axis are for grains of all orientations side by side. It can conduct under 5% as well along c as it does at best, so the coefficient there is of little use."]}, "run_times": {"this_property": ["r²SCAN+SOC single point with band energies, 3 runs (7 atoms, 100 k-points): from 4 s (bands at 47 k-points) to 10 s (bands at 148 k-points) on 16 vCPUs (AMD EPYC), summing to 21 s.", "r²SCAN+SOC single point with band energies, 3 runs (7 atoms, 100 k-points): from 10 s (bands at 28 k-points) to 11 s (bands at 4 k-points) on 4 vCPUs (Intel Xeon), summing to 31 s.", "Gaussian-process model of a hybrid's correction to the bands, 3 runs: 1 to 2 s each on 4 vCPUs (AMD EPYC), summing to 4 s.", "HSE06+SOC single point with band energies, 2 runs (7 atoms, 64 k-points, light settings): 25 s (bands at 20 k-points) and 30 s (bands at 28 k-points) on 16 vCPUs (AMD EPYC).", "BoltzTraP2, band interpolation and Boltzmann transport (7 atoms, 3 bands, 276 irreducible k-points): 5 s on 4 vCPUs (AMD EPYC).", "BoltzTraP2, band interpolation and search for valleys (7 atoms, 3 bands, 276 irreducible k-points): 4 s on 4 vCPUs (AMD EPYC).", "Together these used 23 vCPU-minutes."]}}